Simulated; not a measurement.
{"formula": "ScAu2Zn2Ga", "space_group": "P-3m1", "property": "relaxed structure and formation energy", "method": {"name": "r²SCAN", "program": "our DFT code", "known_error": "On alloys and other crystals with few anions or none in our tests, it missed measured formation enthalpies by 0.05 eV per atom and volumes by 1.5% on average. Its competing phases and elements may have used any of our builds. Put on one zero, their energies agreed within 0.13 meV per atom in nine of ten, but about one magnetic run in fifty ended in another state."}, "notes": ["A learned potential took the relaxation's first steps, and DFT finished it. No distortion of lower symmetry was looked for, except any that an order of spins or orbitals brings, so the crystal may be unstable against one.", "The values with spin–orbit coupling rest on a further run, with no atom moved. All the others leave it out. In our tests on six compounds, our DFT code and VASP differed by 0.01 eV per atom on average in the coupling's effect on the formation energy.", "The hull is built from a list of measured and predicted phases of these elements, in the same method. Most of those were relaxed by a learned potential and then loosely by DFT, which in a few left the potential's cell as it was.", "In our tests the cohesive energies of 22 transition metals missed by 0.4 eV per atom on average, and a compound carries its elements' errors in proportion.", "The states at the Fermi level are averaged over about 0.1 eV.", "The formation energy is relative to hcp Sc (ferromagnetic in r²SCAN, unlike the real metal; the moments lower that metal by about 40 meV per Sc atom), fcc Au, hcp Zn and α-Ga.", "Our list of phases has no other structure of this formula, so none was compared."], "values": {"formation_energy_eV_per_atom": -0.436, "energy_above_hull_meV_per_atom": 66, "cohesive_energy_eV_per_atom": 3.21, "band_gap_eV": 0.0, "states_at_fermi_level_per_eV_per_atom": 0.34, "unenhanced_sommerfeld_coefficient_mJ_per_K2_per_mol_of_atoms": 0.79, "density_g_per_cm3": 10.47, "volume_Å3_per_atom": 16.91, "magnetic_order": "none", "formation_energy_with_spin_orbit_eV_per_atom": -0.452, "band_gap_with_spin_orbit_eV": 0.0, "states_at_fermi_level_with_spin_orbit_per_eV_per_atom": 0.33, "dimensions_of_bonding": 3, "is_polar": false, "nearest_neighbours_Å": {"Au–Zn": 2.59, "Sc–Ga": 2.91}, "neighbours": {"Sc": "2 Ga at 2.91 Å, 6 Au at 2.96 Å and 6 Zn at 2.99 Å", "Au": "5 Zn (3 at 2.59, 1 at 2.88 and 1 at 2.93 Å), 3 Sc at 2.96 Å and 3 Ga at 2.98 Å", "Zn": "5 Au (3 at 2.59, 1 at 2.88 and 1 at 2.93 Å), 3 Ga at 2.95 Å and 3 Sc at 2.99 Å", "Ga": "2 Sc at 2.91 Å, 6 Zn at 2.95 Å and 6 Au at 2.98 Å"}, "shortest_distances_of_other_pairs_Å": {"Zn–Zn": 3.83, "Au–Au": 3.87}, "lowest_mixture_of_other_formulas": [{"formula": "AuZn3", "space_group": "Pm-3n", "share_of_atoms": 0.444, "formation_energy_eV_per_atom": -0.18, "structure_is_from": "the Materials Project"}, {"formula": "ScAuGa", "space_group": "Imm2", "share_of_atoms": 0.389, "formation_energy_eV_per_atom": -0.805, "structure_is_by_analogy": true}, {"formula": "ScAu2", "space_group": "I4/mmm", "share_of_atoms": 0.111, "formation_energy_eV_per_atom": -0.874, "structure_is_from": "the Materials Project"}, {"formula": "AuGa2", "space_group": "Fm-3m", "share_of_atoms": 0.056, "formation_energy_eV_per_atom": -0.225, "structure_is_from": "the Materials Project"}], "energy_above_that_mixture_meV_per_atom": 66}, "structure": {"cell": {"a": 4.488, "c": 5.816}, "sites": [["Sc", "1a", 0, 0, 0], ["Au", "2d", "1/3", "2/3", 0.2466], ["Zn", "2d", "1/3", "2/3", 0.7423], ["Ga", "1b", 0, 0, 0.5]], "relaxed_in": "r²SCAN", "before_relaxation": {"source": "a calculated one from the Alexandria database", "space_group": "P-3m1", "cell": {"a": 4.579, "c": 5.79}, "sites": [["Sc", "1a", 0, 0, 0], ["Au", "2d", "1/3", "2/3", 0.2413], ["Zn", "2d", "1/3", "2/3", 0.7407], ["Ga", "1b", 0, 0, 0.5]]}}, "notes_on_the_results": {"notes": ["No lower state came from starting with parallel or opposed spins."]}, "run_times": {"relaxation_and_ground_state": ["The learned potential PET-MAD, first guess at the structure, which DFT may not use (6 atoms): 12 s on 4 vCPUs (AMD EPYC).", "Our DFT code, r²SCAN single point, 7 runs: from 7 s (6 atoms, 384 k-points, light settings) to 17 s (12 atoms, 192 k-points, spin-polarised, light settings) on 4 vCPUs (AMD EPYC), summing to 82 s.", "Our DFT code, r²SCAN single point, 2 runs (12 atoms, 192 k-points, spin-polarised, light settings): 10 to 11 s each on 16 vCPUs (AMD EPYC).", "Our DFT code, r²SCAN relaxation (6 atoms, 525 k-points, 5 steps): 15 s on 4 vCPUs (AMD EPYC).", "Our DFT code, r²SCAN single point with band energies (6 atoms, 525 k-points, bands at 231 k-points): 16 s on 4 vCPUs (AMD EPYC).", "Our DFT code, r²SCAN single point with density of states (6 atoms, 240 k-points, 1,920-point k-mesh for the density of states): 12 s on 4 vCPUs (AMD EPYC).", "Our DFT code, r²SCAN+SOC single point with density of states (6 atoms, 240 k-points, 1,920-point k-mesh for the density of states): 15 s on 16 vCPUs (AMD EPYC).", "Together these used 19 vCPU-minutes."]}}